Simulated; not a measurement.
{"formula": "Cs2Sb2B2O7", "space_group": "P-3m1", "property": "Bader charges", "method": {"name": "r²SCAN, with Bader's analysis of the density", "program": "our DFT code", "known_error": "In our tests on over 100 crystals, our DFT code's and VASP's mean charges of an element differed by 0.01 e in the median, and by about 0.3 e at most, in perchlorates, where our DFT code's match a calculation with all the electrons."}, "notes": ["Sites are numbered by element in the order of the structure's list, and are given only where an element's atoms differ by 0.05 e or more.", "A Bader charge is not an oxidation state: in a salt it's usually smaller, and in an alloy it also counts how the atoms share the space.", "Our own script averages the atoms' charges, and gives any maximum of the density on a bond between two like atoms of a non-metal or metalloid to those atoms.", "The values leave out spin–orbit coupling.", "The remaining notes are on the crystal's structure and ground state.", "The gap in r²SCAN is typically 20 to 30% too narrow, by our tests."], "values": {"mean_charges_e": {"Cs": 0.86, "Sb": 1.85, "B": 2.44, "O": -1.47}, "charges_of_unlike_sites_e": {"O1": -1.67, "O2": -1.44}, "mean_basin_volumes_Å3": {"Cs": 34.7, "Sb": 20.3, "B": 1.2, "O": 14.7}}, "structure": {"cell": {"a": 5.245, "c": 9.227}, "sites": [["Cs", "2d", "1/3", "2/3", 0.3735], ["Sb", "2d", "1/3", "2/3", 0.8984], ["B", "2c", 0, 0, 0.156], ["O", "1a", 0, 0, 0], ["O", "6i", 0.1529, 0.8471, 0.7821]], "relaxed_in": "r²SCAN", "starting_structure": "a calculated one from the Open Quantum Materials Database"}, "ground_state": {"method": "r²SCAN", "program": "our DFT code", "energy_above_hull_meV_per_atom": 44, "magnetic_order": "none"}, "notes_on_the_results": {"notes": ["The basins leave out 2% of the cell, where the density is under 0.001 electrons per bohr³."]}, "run_times": {"this_property": ["Our DFT code, r²SCAN single point with Bader charges (13 atoms, 196 k-points): 26 s on 4 vCPUs (Intel Xeon)."]}}